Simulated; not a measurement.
{"formula": "BiNiRhO6", "space_group": "P4_2nm", "property": "band gap", "method": {"name": "HSE06, without phonons or spin–orbit coupling", "program": "dft", "known_error": "In our tests on 44 magnetic insulators of 3d metals, HSE06 missed the measured gap, mostly an edge of absorption, by 0.7 eV on average, and was usually too wide."}, "notes": ["Whether the gap is direct is judged in the zone of the magnetic cell, which is twice as large as the crystal's primitive cell and folds its bands.", "Spin–orbit coupling, which is left out, may narrow or close this gap.", "In our tests on 266 insulators with bismuth, it took 0.45 eV off the gap in the median, and up to 1.7.", "An atomic sphere holds only a third to three quarters of a 4d or 5d ion's spin.", "The remaining notes are on the crystal's structure and ground state.", "The magnetic orders were compared without spin–orbit coupling, which is strong on Rh, and can change which is lowest.", "r²SCAN+U can choose the wrong magnetic order, or give one to a crystal that really has none."], "caution": "Some of these results are doubtful; see the notes after them.", "values": {"band_gap_eV": 1.11, "gap_type": "indirect", "least_direct_gap_eV": 1.18, "band_gap_with_spin_orbit_eV": null, "sizes_of_the_largest_moments_within_atomic_spheres_μB": {"Ni": 1.69, "Rh": 0.92, "O": 0.15}}, "structure": {"cell": {"a": 4.659, "c": 9.504}, "sites": [["Bi", "2a", 0, 0, 0], ["Ni", "2a", 0, 0, 0.3312], ["Rh", "2a", 0, 0, 0.6675], ["O", "4c", 0.1818, 0.1818, 0.5024], ["O", "4c", 0.1952, 0.1952, 0.8199], ["O", "4c", 0.207, 0.207, 0.1712]], "relaxed_in": "r²SCAN+U (U = 2.4 eV on Ni)", "starting_structure": "a calculated one from the Alexandria database"}, "ground_state": {"method": "r²SCAN+U", "program": "dft", "energy_above_hull_meV_per_atom": 55, "band_gap_eV": 0.38, "band_gap_with_spin_orbit_eV": 0.37, "magnetic_order": "antiferromagnetic"}, "notes_on_the_results": {"notes": ["HSE06 can hold up moments and open a false gap in a compound of a 4d or 5d metal that is really a metal, as many ruthenates and molybdates are.", "HSE06 with spin–orbit coupling isn't set up here for magnets. The change that the coupling makes in r²SCAN+U would leave a gap of 1.10 eV, but what it does to this partly filled shell there needn't hold in HSE06.", "The remaining notes are on the crystal's structure and ground state.", "The ground state's band edges weren't searched for again with spin–orbit coupling, so its gap with that may be too wide."]}, "run_times": {"this_property": ["HSE06 single point with band energies (36 atoms, 32 k-points, bands at 5 k-points, spin-polarised): 2.3 min on 32 vCPUs (AMD EPYC)."]}}